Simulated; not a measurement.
{"material": "amorphous SiO₂/largely crystalline HfO₂ with an oxide layer of Ta", "family": "dipole layers between amorphous silica and largely crystalline hafnia", "design": {"dopant": "Ta", "codopant": null, "share": 50}, "added_cations_1e14_per_cm2": {"Ta": 7.26}, "method": "Learned potentials made this structure. NEP89 quenched the two films, and PET-MAD relaxed them, and then, with every mass set to 25 u, melted the middle of the stack at 5000 K, held it at 3200 K for 4.5 ps, cooled it to 1400 K in 9 ps and then to 100 K, and relaxed it. r²SCAN at 500 eV (PAW, Γ point, dipole correction) then relaxed it for up to 12 steps, towards 0.12 eV/Å. Atoms tagged 0 stayed where the potentials put them, and those tagged 2 moved as one body. The undoped stacks' and crystalline oxides' values were calculated beforehand in the DFT code, with the same PAW files. A threshold shift is the vacuum step of a blank, which is the same stack with a layer of HfO₂, less this stack's.", "check_against_measurements": "This method missed its check: for six elements, differences between mean shifts were 0.32 V off, where 0.25 was allowed and predicting no change gives 0.44. That supports a large change's direction, and not its size. The other quantities are unchecked.", "limits": "There is no silicon channel, gate metal or fixed charge, and the layer was put at the interface by hand. The potentials have no explicit long-range electrostatics. PET-MAD's energies favour large dipoles more than r²SCAN's do, so it probably exaggerates differences between layers. The slab's free faces can set its gap. The melt's height is fixed by an assumed volume for each oxide, which the added thickness mostly repeats.", "note": "This is one small glass. Its step scatters from glass to glass by 0.6 to 1.2 V, depending on the layer, so only the mean of many is a prediction. A state's shares are as the DFT code divides it among the atoms, and another division would give other shares.", "zero_of_the_shifts": "The blank only adds HfO₂ to HfO₂, which should shift nothing, yet its vacuum step lies 0.26 ± 0.05 V from that of the stack with no layer, for an unknown cause. So the zero of these shifts is unsure by about that much, and those from the blank were mostly more negative than the measured ones. This layer's mean shift is negative from the blank and positive from the stack with no layer, so the calculation doesn't show which way it moves a threshold.", "threshold_shift_of_all_cells_V": {"mean": -0.119, "standard_error": 0.067, "cells": 127, "mean_from_the_stack_with_no_layer": 0.142}, "r2SCAN": {"vacuum_step_hafnia_less_silica_eV": -0.982, "slab_gap_eV": 3.901, "highest_filled_state_shares": {"O": 0.94, "Si": 0.0, "Hf": 0.03, "Ta": 0.03}, "lowest_empty_state_shares": {"O": 0.36, "Si": 0.0, "Hf": 0.08, "Ta": 0.56}, "threshold_shift_V": -0.879, "largest_force_left_eV_per_angstrom": 0.096, "dopants": {"Ta": {"effective_coordination_number": 4.78, "oxygen_bond_angstrom": 1.921, "share_of_its_oxygens_on_Si": 0.24, "share_of_its_oxygens_on_Hf": 0.52}}, "Si_O_Si_bridges": 44, "oxygens_on_one_Si": 8, "O_O_bonds": 0}, "structure_from_the_learned_potentials": {"cell_angstrom": [10.5, 10.5, 30.0], "elements": "O O O O Si O Si O O O O O Si O O Si Si Si O Si Si O O O Si O Si O O Si O O O Si O O O O O Si Si O O Si O O O O O Si Si O O O O O O Si Si O Si O O O Si Si O O Si O O Si O Hf Hf O O O O O O O O O O O O Hf O O Hf Hf O O O Hf Hf O O Hf O Hf Hf O Hf Hf Hf Hf O O Hf O Hf O O O O O O O O O O Hf O O O O Hf Hf Hf Hf O O O O Hf O Hf O O Hf O O O Ta O O O O O O O Ta O O Ta O O O Ta Ta Ta O O O O Ta Ta O O O", "tags": "0100111100100001010001101111000100100000111011001000101111110001101011012121122222111221122212221112111211211122221211112111212221121222222121111111111111111111111111111111", "positions_angstrom": [[7.958, 3.794, 7.767], [6.201, 8.69, 10.187], [5.118, 6.359, 5.467], [9.864, 5.05, 6.216], [2.895, 9.706, 9.662], [0.764, 2.817, 9.865], [3.146, 4.598, 11.166], [7.128, 10.12, 12.261], [9.252, 0.925, 7.919], [0.346, 1.408, 5.786], [4.668, 4.318, 11.68], [6.62, 9.999, 7.781], [1.799, 3.466, 8.73], [5.679, 4.941, 7.556], [5.818, 0.955, 5.608], [1.762, 7.504, 11.31], [1.825, 1.175, 6.463], [6.169, 8.898, 11.799], [1.164, 7.209, 6.674], [4.845, 2.131, 6.159], [5.746, 4.946, 5.923], [6.373, 3.676, 9.811], [6.538, 2.294, 11.953], [1.703, 10.051, 6.469], [0.976, 1.334, 10.498], [2.107, 4.577, 15.283], [7.834, 6.379, 12.054], [7.194, 4.894, 11.968], [5.318, 7.782, 7.797], [0.31, 5.913, 7.248], [3.46, 8.271, 6.122], [1.018, 1.437, 12.12], [8.858, 8.914, 8.948], [5.643, 9.071, 8.73], [2.743, 8.738, 10.932], [2.117, 8.838, 8.548], [7.311, 4.863, 5.459], [4.976, 3.59, 5.407], [1.847, 2.175, 7.751], [2.095, 8.552, 6.949], [9.525, 7.503, 9.574], [10.5, 10.042, 13.63], [7.888, 0.81, 10.146], [9.296, 1.217, 6.289], [1.346, 7.701, 12.842], [3.052, 3.916, 9.672], [4.357, 10.012, 9.048], [9.771, 6.56, 8.274], [8.497, 6.799, 10.624], [6.4, 3.652, 8.24], [5.002, 7.804, 6.197], [8.697, 2.614, 5.713], [0.434, 7.593, 10.37], [8.28, 0.032, 5.74], [10.365, 0.218, 10.137], [8.924, 1.462, 12.606], [2.638, 6.134, 11.057], [9.019, 0.042, 9.245], [7.607, 1.072, 11.737], [4.723, 9.299, 12.418], [6.719, 10.214, 6.144], [3.318, 1.574, 5.885], [5.481, 2.404, 7.669], [0.342, 2.186, 14.384], [10.363, 1.109, 13.236], [8.514, 4.124, 6.271], [2.373, 0.69, 10.011], [6.064, 8.851, 5.519], [6.179, 3.789, 11.389], [6.681, 7.482, 12.39], [1.253, 4.799, 7.981], [4.419, 9.633, 13.983], [6.303, 2.407, 22.769], [8.843, 9.549, 20.442], [7.767, 2.404, 24.162], [5.097, 0.521, 14.412], [2.452, 7.559, 20.779], [1.049, 5.907, 22.772], [1.05, 9.411, 22.769], [1.052, 2.41, 22.779], [9.025, 9.42, 22.572], [3.814, 7.661, 24.528], [7.802, 7.752, 20.654], [9.642, 1.086, 18.371], [6.836, 2.716, 15.665], [6.62, 4.152, 24.591], [3.777, 9.421, 22.573], [9.095, 9.664, 17.033], [4.943, 4.313, 20.972], [3.812, 4.159, 24.539], [5.19, 7.655, 23.063], [7.772, 5.904, 24.161], [2.868, 9.364, 14.444], [1.375, 7.66, 24.581], [9.028, 2.408, 22.58], [5.184, 0.657, 23.061], [8.583, 2.615, 16.84], [3.824, 6.312, 15.93], [8.644, 0.79, 16.048], [10.434, 0.66, 23.064], [4.87, 0.626, 20.954], [6.348, 7.849, 19.258], [3.543, 9.37, 20.464], [6.625, 7.655, 24.587], [3.58, 5.887, 20.423], [5.988, 0.733, 19.174], [7.772, 9.408, 24.158], [3.226, 2.377, 20.574], [2.103, 6.022, 18.655], [4.992, 7.502, 20.795], [2.522, 5.907, 24.158], [6.299, 9.406, 22.773], [2.52, 2.408, 24.166], [9.06, 4.159, 24.535], [4.482, 5.286, 18.6], [1.368, 0.657, 24.59], [2.386, 0.556, 20.517], [4.4, 3.552, 16.616], [2.131, 9.245, 18.938], [10.159, 9.196, 18.826], [9.059, 0.656, 24.536], [10.261, 7.797, 20.985], [2.338, 4.289, 20.546], [8.656, 5.797, 20.492], [6.617, 0.657, 24.587], [7.551, 9.494, 18.661], [3.81, 0.66, 24.535], [1.371, 4.161, 24.593], [10.437, 7.66, 23.059], [9.028, 2.325, 20.208], [0.962, 7.648, 19.401], [10.436, 4.156, 23.067], [7.065, 5.868, 19.124], [9.027, 5.91, 22.575], [9.064, 7.661, 24.528], [3.779, 5.905, 22.575], [2.521, 9.412, 24.156], [3.777, 2.412, 22.581], [5.184, 4.153, 23.066], [1.758, 3.779, 17.629], [6.301, 5.903, 22.776], [6.097, 4.051, 19.322], [7.67, 3.935, 20.619], [7.255, 2.498, 18.444], [4.997, 9.434, 19.097], [1.042, 8.703, 14.505], [1.927, 1.025, 17.497], [0.255, 7.007, 15.075], [5.374, 0.853, 17.171], [7.618, 0.796, 20.472], [3.43, 2.319, 14.566], [4.709, 2.436, 19.223], [9.627, 3.55, 18.506], [1.963, 3.229, 14.088], [8.529, 7.842, 16.244], [5.36, 8.533, 14.728], [5.177, 1.926, 15.729], [1.153, 2.401, 19.698], [6.932, 5.934, 15.116], [0.405, 9.352, 16.172], [8.982, 6.263, 15.231], [1.043, 0.533, 18.903], [0.778, 4.329, 19.167], [5.91, 7.541, 17.352], [10.16, 4.187, 20.923], [2.225, 3.942, 12.35], [10.152, 0.604, 20.92], [3.199, 4.866, 17.071], [5.555, 6.994, 15.699], [9.133, 4.538, 15.962], [8.863, 6.354, 13.305], [10.124, 6.021, 19.085]]}, "structure_after_r2SCAN": {"cell_angstrom": [10.5, 10.5, 30.0], "elements": "O O O O Si O Si O O O O O Si O O Si Si Si O Si Si O O O Si O Si O O Si O O O Si O O O O O Si Si O O Si O O O O O Si Si O O O O O O Si Si O Si O O O Si Si O O Si O O Si O Hf Hf O O O O O O O O O O O O Hf O O Hf Hf O O O Hf Hf O O Hf O Hf Hf O Hf Hf Hf Hf O O Hf O Hf O O O O O O O O O O Hf O O O O Hf Hf Hf Hf O O O O Hf O Hf O O Hf O O O Ta O O O O O O O Ta O O Ta O O O Ta Ta Ta O O O O Ta Ta O O O", "tags": "0100111100100001010001101111000100100000111011001000101111110001101011012121122222111221122212221112111211211122221211112111212221121222222121111111111111111111111111111111", "positions_angstrom": [[7.958, 3.794, 7.767], [6.213, 8.637, 10.162], [5.118, 6.359, 5.467], [9.864, 5.05, 6.216], [2.889, 9.716, 9.664], [0.768, 2.826, 9.868], [3.171, 4.604, 11.114], [7.09, 10.066, 12.239], [9.252, 0.925, 7.919], [0.346, 1.408, 5.786], [4.683, 4.322, 11.665], [6.62, 9.999, 7.781], [1.799, 3.466, 8.73], [5.679, 4.941, 7.556], [5.818, 0.955, 5.608], [1.773, 7.474, 11.26], [1.825, 1.175, 6.463], [6.188, 8.806, 11.774], [1.164, 7.209, 6.674], [4.845, 2.131, 6.159], [5.746, 4.946, 5.923], [6.361, 3.64, 9.803], [6.524, 2.253, 11.942], [1.703, 10.051, 6.469], [0.979, 1.35, 10.514], [2.046, 4.452, 15.115], [7.886, 6.31, 12.003], [7.236, 4.834, 11.925], [5.318, 7.782, 7.797], [0.31, 5.913, 7.248], [3.46, 8.271, 6.122], [0.999, 1.472, 12.147], [8.858, 8.914, 8.948], [5.643, 9.071, 8.73], [2.694, 8.768, 10.937], [2.117, 8.838, 8.548], [7.311, 4.863, 5.459], [4.976, 3.59, 5.407], [1.847, 2.175, 7.751], [2.095, 8.552, 6.949], [9.522, 7.502, 9.561], [10.546, 9.928, 13.514], [7.869, 0.776, 10.136], [9.296, 1.217, 6.289], [1.359, 7.566, 12.797], [3.081, 3.901, 9.628], [4.357, 10.012, 9.048], [9.771, 6.56, 8.274], [8.49, 6.766, 10.568], [6.4, 3.652, 8.24], [5.002, 7.804, 6.197], [8.697, 2.614, 5.713], [0.431, 7.587, 10.348], [8.28, 0.032, 5.74], [10.364, 0.24, 10.145], [8.91, 1.369, 12.582], [2.695, 6.15, 10.953], [9.023, 0.04, 9.246], [7.578, 1.018, 11.729], [4.716, 9.096, 12.372], [6.719, 10.214, 6.144], [3.318, 1.574, 5.885], [5.481, 2.404, 7.669], [0.281, 2.066, 14.409], [10.334, 1.008, 13.241], [8.514, 4.124, 6.271], [2.376, 0.703, 10.026], [6.064, 8.851, 5.519], [6.183, 3.752, 11.379], [6.744, 7.413, 12.378], [1.253, 4.799, 7.981], [4.432, 9.514, 13.92], [6.262, 2.224, 22.53], [8.819, 9.377, 20.22], [7.727, 2.222, 23.923], [5.05, 0.462, 14.19], [2.415, 7.378, 20.524], [1.009, 5.725, 22.534], [1.01, 9.229, 22.53], [1.012, 2.228, 22.54], [8.985, 9.238, 22.333], [3.773, 7.478, 24.289], [7.772, 7.586, 20.432], [9.633, 0.9, 18.088], [6.834, 2.605, 15.466], [6.579, 3.97, 24.352], [3.736, 9.239, 22.334], [9.024, 9.531, 16.85], [4.922, 4.14, 20.737], [3.772, 3.976, 24.3], [5.149, 7.473, 22.824], [7.732, 5.722, 23.922], [2.894, 9.232, 14.404], [1.334, 7.477, 24.342], [8.988, 2.226, 22.341], [5.143, 0.475, 22.822], [8.598, 2.432, 16.616], [3.887, 6.111, 15.634], [8.581, 0.61, 15.79], [10.393, 0.478, 22.825], [4.835, 0.441, 20.712], [6.327, 7.673, 19.044], [3.517, 9.187, 20.217], [6.585, 7.473, 24.348], [3.558, 5.708, 20.194], [5.959, 0.561, 18.938], [7.732, 9.226, 23.919], [3.194, 2.194, 20.337], [2.089, 5.863, 18.377], [4.955, 7.335, 20.56], [2.482, 5.725, 23.919], [6.259, 9.224, 22.534], [2.48, 2.226, 23.928], [9.019, 3.977, 24.296], [4.469, 5.13, 18.387], [1.328, 0.475, 24.352], [2.362, 0.369, 20.267], [4.388, 3.422, 16.44], [2.112, 9.064, 18.685], [10.123, 9.024, 18.622], [9.019, 0.474, 24.298], [10.226, 7.58, 20.739], [2.311, 4.119, 20.299], [8.649, 5.626, 20.26], [6.576, 0.475, 24.348], [7.515, 9.326, 18.429], [3.77, 0.478, 24.296], [1.331, 3.979, 24.354], [10.397, 7.478, 22.82], [8.996, 2.156, 19.981], [0.928, 7.472, 19.156], [10.396, 3.974, 22.828], [7.068, 5.69, 18.924], [8.986, 5.728, 22.336], [9.024, 7.479, 24.29], [3.739, 5.722, 22.336], [2.48, 9.229, 23.918], [3.736, 2.23, 22.342], [5.144, 3.971, 22.828], [1.77, 3.59, 17.408], [6.26, 5.721, 22.537], [6.084, 3.883, 19.094], [7.654, 3.756, 20.394], [7.254, 2.322, 18.222], [4.973, 9.255, 18.846], [1.071, 8.586, 14.444], [1.956, 0.879, 17.257], [0.312, 6.883, 15.045], [5.366, 0.716, 16.935], [7.595, 0.621, 20.227], [3.401, 2.254, 14.361], [4.694, 2.262, 19.006], [9.611, 3.356, 18.288], [1.899, 3.104, 13.916], [8.519, 7.679, 16.097], [5.429, 8.515, 14.721], [5.168, 1.837, 15.535], [1.133, 2.213, 19.468], [7.004, 5.802, 14.872], [0.379, 9.264, 16.063], [9.032, 6.116, 15.104], [1.048, 0.349, 18.629], [0.768, 4.143, 18.923], [5.911, 7.234, 17.167], [10.142, 4.015, 20.686], [2.196, 3.946, 12.232], [10.119, 0.43, 20.684], [3.168, 4.749, 16.846], [5.605, 6.837, 15.466], [9.157, 4.385, 15.802], [8.996, 6.268, 13.175], [10.115, 5.829, 18.835]]}, "run_times": ["melt and quench of 2 cells with the learned potential PET-MAD, 64 runs (172 atoms): 2,169 to 5,211 s each on 4 vCPUs (AMD EPYC, Intel Xeon).", "r²SCAN relaxation, 128 runs (172 atoms): 123 to 933 s each on 16 vCPUs (AMD EPYC, Intel Xeon).", "HSE06 single point, 4 runs (172 atoms): 501 to 856 s each on 16 vCPUs (AMD EPYC, Intel Xeon)."]}